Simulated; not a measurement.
{"subject": "Segregation of S in place of Si to the coincidence interface of Si-terminated CoSi2(111) with β-Si3N4(0001)", "series": ["Guests in place of Si at the coincidence interface of Si-terminated CoSi2(111) with β-Si3N4(0001), in which the guest changes", "S in place of Si at the interfaces of CoSi2 (fluorite), in which the other material or the faces that meet changes"], "method": "Plane-wave PAW r²SCAN, at a cutoff of 510 eV, with no spin–orbit coupling, zero-point energy or entropy. The periodic cell has 116 sites and one guest for every 0.49 nm² of the interface, 7.5 Å from its images. Its size is fixed, and its second interface, whose atoms are held, is 15.3 Å away across the CoSi2. The learned potential PET-MAD proposed forms at the interface from 36 starts. r²SCAN relaxed 5 of those forms, mostly the likeliest to be lowest. The perfect crystal, in a cell of 96 sites, was searched likewise. Throughout, the perfect crystal included, the guest replaces one Si atom. It may prefer another sort of site, which isn't compared here. A guest beside a vacancy wasn't tried, and a large one may lie lower there. Nor was it tried on the sites of the Si3N4 or inside that, where it may lie lower. Relaxations ran to 0.015 eV/Å, looser than the program's default, on 6 k-points with a Gaussian smearing of 0.25 eV. Each energy is a single point on 42 k-points, at a smearing of 0.15 eV, with a search for lower electronic states, extrapolated to no smearing. In those the program solves a few k-points and interpolates to the rest, which isn't its default, and the search's trials take a coarser mesh. The other cells' meshes are about as dense. The other methods are such single points on r²SCAN's lowest structures, scaled to their own volume of CoSi2: PBEsol (480 eV, lengths × 0.9993) and RPBE (480 eV, lengths × 1.0144). Neighbours are an element's atoms up to 1.25 times as far as its nearest. A segregation energy is a form's energy less that of the guest's lowest form in the perfect crystal, so a negative one means that the interface binds it. Whether the guest would dissolve or precipitate isn't tested.", "known_errors": "In our tests on 6 cases at interfaces, twice the area moved the lowest segregation energy by 0.04 eV on average (8% of the mean size, and at most 0.11 eV), and the change in the work of separation by 0.07 eV on average (8% of the mean size, and at most 0.18 eV). Harder searches on other potentials found a form over 0.05 eV lower, in the bulk or at the interface, in none of 20 random cases, and on the faces in 4 of 20. None of those tests had a compound wire or SiO2. ", "lab_check": "Too few measurements could be compared to pass or fail our segregation energies at interfaces. Against the only one, a loosely measured enthalpy at Al's interface with Al₂O₃, r²SCAN bound the guest too weakly, by 57% of the measured size.", "clean_interface": {"method": "r²SCAN", "surface_cells_of_wire_and_partner": [4, 1], "angle_between_their_shortest_lattice_vectors_deg": 0.0, "wire_strain_percent": 0, "partner_principal_strains_percent": [-1.2, -1.2], "wire_thickness_A": 15.3, "partner_thickness_A": 11.9, "wire_atoms_in_a_full_layer": 12, "wire_atoms_added_at_the_interface": 0, "wires_outer_layers": [{"atoms": 12, "spacing_from_the_partners_first_layer_A": 2.38}], "pairs_across_the_interface": {"Co-N": {"shortest_A": 2.93}, "Co-Si": {"shortest_A": 2.3, "within_2.84_A": {"pairs_per_nm2": 6.1, "mean_A": 2.3}}, "Si-N": {"shortest_A": 1.77, "within_2.18_A": {"pairs_per_nm2": 8.2, "mean_A": 1.8}}, "Si-Si": {"shortest_A": 2.6, "within_2.66_A": {"pairs_per_nm2": 6.1, "mean_A": 2.6}}}, "a_layer_of_the_wire": "It has 3 planes, over which its values are means. The outermost plane is 1.64 Å from the partner's first layer.", "work_of_separation_J_m2": 3.08, "work_of_parting_one_layer_within_the_wire_J_m2": 3.13, "found_by": "learned potentials' searches over translations and the number of the wire's formula units, with the lowest forms relaxed in r²SCAN. The orientation and termination were chosen, and the interface was kept sharp."}, "doubts": ["Some of these results are doubtful; see the notes after them."], "in_the_perfect_crystal": [{"form": "in place of Si", "r²SCAN": {"site_without_the_guest": {"neighbours": "4 Co at a mean 2.30 Å and 6 Si at a mean 2.66 Å", "Voronoi_volume_A3": 13.5}, "guest_to_neighbours_A": {"Co": [2.2, 2.2, 2.2, 2.2], "Si": [2.74, 2.74, 2.75, 2.75, 2.75, 2.76]}, "guest_Voronoi_volume_A3": 13.4, "largest_move_of_the_host_A": 0.11, "guest_Bader_charge_e": -0.65}}], "at_the_interface": [{"form": "in place of Si, 2.2 Å from the plane (the roomiest site)", "such_places_per_nm2": 2.04, "r²SCAN": {"site_without_the_guest": {"neighbours": "4 Co at a mean 2.31 Å and 6 Si at a mean 2.66 Å", "Voronoi_volume_A3": 13.6}, "guest_to_neighbours_A": {"Co": [2.23, 2.23, 2.23, 2.26], "Si": [2.78, 2.78, 2.79, 2.85, 2.85, 2.85]}, "guest_Voronoi_volume_A3": 14.2, "largest_move_of_the_host_A": 0.21, "guest_Bader_charge_e": -0.66, "segregation_energy_eV": -0.06}}, {"form": "in place of Si, 2.3 Å from the plane", "such_places_per_nm2": 6.13, "r²SCAN": {"site_without_the_guest": {"neighbours": "4 Co at a mean 2.31 Å and 6 Si at a mean 2.65 Å", "Voronoi_volume_A3": 13.2}, "guest_off_that_site_A": 0.56, "guest_to_neighbours_A": {"Co": [2.14, 2.2, 2.24], "Si": [2.35, 2.48, 2.72]}, "guest_Voronoi_volume_A3": 13.8, "largest_move_of_the_host_A": 0.48, "guest_Bader_charge_e": -0.88, "segregation_energy_eV": -0.04}}, {"form": "in place of Si, 0.7 Å from the plane", "such_places_per_nm2": 6.13, "r²SCAN": {"site_without_the_guest": {"neighbours": "1 N at a mean 1.77 Å and 3 Co at a mean 2.32 Å", "Voronoi_volume_A3": 13.2}, "guest_to_neighbours_A": {"N": [1.76], "Co": [2.22, 2.22, 2.28]}, "guest_Voronoi_volume_A3": 13.2, "largest_move_of_the_host_A": 0.16, "guest_Bader_charge_e": -0.1, "segregation_energy_eV": 0.84}}, {"form": "in place of Si, 1.1 Å from the plane (the tightest site)", "such_places_per_nm2": 2.04, "r²SCAN": {"site_without_the_guest": {"neighbours": "1 N at a mean 1.86 Å, 3 Co at a mean 2.24 Å and 6 Si at a mean 2.55 Å", "Voronoi_volume_A3": 11.5}, "guest_off_that_site_A": 0.45, "guest_to_neighbours_A": {"Co": [2.17, 2.17, 2.17], "Si": [2.43, 2.43, 2.44, 2.93, 2.93, 2.94], "N": [2.64]}, "guest_Voronoi_volume_A3": 12.6, "largest_move_of_the_host_A": 0.33, "guest_Bader_charge_e": -0.91, "segregation_energy_eV": 1.26}}], "lowest_form": {"segregation_energy_eV": {"r²SCAN": -0.06, "PBEsol": -0.07, "RPBE": -0.07}, "agreement": "The methods agree on the sign. In r²SCAN, PBEsol and RPBE the interface binds the guest. They span 0.01 eV, or 14% of the largest."}, "cohesion": {"method": "The cell is parted between its two materials by 13 Å of vacuum, with a dipole correction, and relaxed. The change in the work of separation is the guest's energy on the faces less that in its lowest form at the interface (Rice and Wang's measure), so a positive one strengthens it and a negative one embrittles it. This is ideal brittle parting, with no plasticity, and it matters only as far as the guest gathers there. r²SCAN relaxed 2 of the potential's forms on the faces. The two materials stay joined at the cell's second interface.", "lab_check": "This sort missed its lab check, of the sign of a guest's effect on adhesion. With the guest in the lowest form that counted on either face, r²SCAN (in some cases r²SCAN+rVV10) had the right sign in 12 of 13 cases where it lowers a measured adhesion, and in 6 of 11 where it raises one (3 of 11 before we found values on oxides' faces unsound, and stopped counting them). With the guest kept on the wire's face those were 9 of 13 and 9 of 11. Most of the measurements are loose, and a bare face can be far more reactive than a real one.", "doubts": ["Some of these results are doubtful; see the notes after them."], "with_the_guest_on_the_face_of_the_wire": {"form": "in place of Si, in the outermost plane of the face of CoSi2", "r²SCAN": {"site_without_the_guest": {"neighbours": "3 Co at a mean 2.27 Å and 3 Si at a mean 2.61 Å"}, "guest_to_neighbours_A": {"Co": [2.22, 2.22, 2.22], "Si": [2.72, 2.72, 2.72]}, "largest_move_of_the_host_A": 0.1, "guest_Bader_charge_e": -0.6, "change_in_work_function_eV": -0.14, "segregation_energy_eV": -1.95}, "change_in_work_of_separation_eV_per_guest": {"r²SCAN": -1.9, "PBEsol": -1.72, "RPBE": -1.79}, "at_this_coverage": {"r²SCAN": {"J_m2": -0.62, "percent_of_the_clean_work": -20.2}}, "agreement": "The methods agree on the sign. In r²SCAN, PBEsol and RPBE it lowers the work of this parting, which may not be the easiest. They span 0.18 eV, or 9% of the largest."}, "with_the_guest_on_the_face_of_the_other_material": "No form there counted, so there's no value, though that parting may be the easier one.", "notes_on_the_results": {"doubts": ["So its faces are metastable, and the value of a guest that disturbs them is unsure by up to about 0.8 eV."]}}, "structure": {"about": "The lowest form at the interface, relaxed in r²SCAN, in Å, from the guest outwards. The interface is normal to z.", "cell": [[7.517, 0.0, 0.0], [-3.759, 6.51, 0.0], [3.759, -2.17, 27.273]], "atoms": "S 0.00 0.00 0.00; Co 1.69 -1.26 0.71; Co 0.24 2.10 0.71; Co -1.94 -0.84 0.71; Co 0.00 0.00 -2.26; Si 0.03 2.22 -1.67; Si 1.91 -1.15 -1.67; Si -1.95 -1.09 -1.67; Si 2.13 1.03 1.58; Si -0.18 -2.37 1.58; Si -1.96 1.34 1.58; Si 3.61 0.01 -0.16; Si -1.82 3.12 -0.16; Si -1.80 -3.13 -0.16; Si 1.85 1.10 -3.15; Si 0.02 -2.16 -3.15; Si -1.89 1.05 -3.16; Si 2.09 -1.40 3.00; Si -2.26 -1.11 3.00; Si 0.17 2.52 3.00; N -0.94 -2.19 3.15; N 2.37 0.28 3.16; N -1.43 1.92 3.15; Co -3.76 2.17 0.54; Co -1.85 3.23 -2.43; Si 3.76 -2.17 1.10; Co -3.80 -0.02 -2.43; Si 0.00 0.00 -4.63; Si -3.76 2.17 -1.72; N 1.39 -1.92 4.52; N -2.36 -0.24 4.52; N 0.97 2.17 4.52; N 3.76 -2.17 2.96; Si -0.16 -2.65 4.59; Si 2.37 1.19 4.59; Si -2.21 1.47 4.59; Si 3.75 -2.18 -3.22; Co 1.87 1.07 -5.44; Co -1.87 1.08 -5.44; Co -0.01 -2.16 -5.44; Si -3.76 -0.01 -4.72; Si -1.88 3.26 -4.72; N -3.76 2.17 4.59; N -0.98 -2.15 6.03; N 2.36 0.23 6.03; N -1.37 1.93 6.03; Si 2.19 -1.48 5.99; Si -2.38 -1.15 5.99; Si 0.19 2.64 5.99; Si 0.01 2.16 -6.23; Si 1.87 -1.09 -6.23; Si -1.88 -1.08 -6.23; Co -5.64 3.29 -2.43; Co 3.76 -2.17 -5.50; N 3.76 -2.17 5.97; Si -3.76 2.17 -6.21; N 1.37 -1.94 7.46; N -2.37 -0.22 7.46; N 0.99 2.16 7.46; Si -0.20 -2.64 7.48; Si 2.38 1.15 7.48; Si -2.18 1.49 7.48; Si -1.86 1.11 -7.74; Si -0.03 -2.17 -7.74; Si 1.90 1.06 -7.74; Si -5.64 3.25 -4.72; N -3.76 2.17 7.49; Co 1.86 -1.13 -8.53; Co -1.91 -1.04 -8.53; Co 0.05 2.18 -8.53; Si 3.76 -2.17 -7.78; Si 0.00 0.00 -9.20; N -0.99 -2.15 8.94; N 2.36 0.22 8.94; N -1.37 1.94 8.94; Si 2.18 -1.49 8.92; Co -3.76 2.17 -8.52; N 3.76 -2.17 8.91; Si -1.87 3.20 -9.29; Si -3.81 0.02 -9.30; Si 5.13 -1.14 8.92; Si 3.96 -3.87 8.92; N 1.38 -1.93 10.38; N -2.36 -0.22 10.38; N 0.98 2.16 10.38; Si -0.19 -2.64 10.40; Si -2.19 1.48 10.40; Si 2.38 1.16 10.40; Si 1.80 -1.23 -10.78; Si -1.97 -0.94 -10.78; Si 0.17 2.18 -10.78; N -3.76 2.17 10.41; Si -5.59 3.29 -9.29; Co 0.00 0.00 -11.46; Si -3.76 2.17 -10.88; N -0.97 -2.17 11.86; N 2.37 0.25 11.86; N -1.40 1.93 11.86; Si 2.22 -1.46 11.82; Co -1.76 3.02 -11.63; Co -4.03 0.02 -11.63; Si 0.20 -2.17 -12.39; Si -1.98 0.92 -12.39; Si 1.78 1.26 -12.39; N 3.76 -2.17 11.82; Si 3.76 -2.17 -12.03; Si 5.15 -1.19 11.82; Si 3.92 -3.86 11.82; Co -5.49 3.48 -11.63; N 1.42 -1.88 13.26; N -2.34 -0.29 13.26; N 0.92 2.18 13.26; Si -0.16 -2.53 13.38; Si -2.11 1.41 13.38; Si 2.27 1.13 13.38; N -3.76 2.17 13.38"}, "notes_on_the_results": {"doubts": ["This cell is only 7.5 Å wide, so its energies depend on the coverage. "]}, "run_times": ["relaxations with the learned potential PET-MAD, which propose the guest's sites, 3 runs (96 to 116 atoms): 60 to 191 s each on 16 vCPUs (AMD EPYC).", "r²SCAN relaxation, 14 runs (96 to 116 atoms): 67 to 277 s each on 8 vCPUs (AMD EPYC, Intel Xeon).", "r²SCAN single point, with a search for lower electronic states, in the DFT code, 7 runs (96 to 116 atoms): 477 to 1,387 s each on 8 vCPUs (AMD EPYC, Intel Xeon).", "PBEsol stresses of the perfect crystal, for its lattice, in the DFT code (3 atoms): 6 s on 16 vCPUs (AMD EPYC).", "PBEsol single point, with a search for lower electronic states, in the DFT code, 4 runs (96 to 116 atoms): 275 to 503 s each on 8 vCPUs (AMD EPYC).", "RPBE stresses of the perfect crystal, for its lattice, in the DFT code (3 atoms): 6 s on 16 vCPUs (AMD EPYC).", "RPBE single point, with a search for lower electronic states, in the DFT code, 4 runs (96 to 116 atoms): 225 to 516 s each on 8 vCPUs (AMD EPYC).", "r²SCAN single point, with a search for lower electronic states, in the DFT code, 3 runs (116 atoms): 33 to 40 s each on one H200.", "PBEsol single point, with a search for lower electronic states, in the DFT code, 3 runs (116 atoms): 18 to 23 s each on one H200.", "RPBE single point, with a search for lower electronic states, in the DFT code, 3 runs (116 atoms): 21 to 35 s each on one H200."]}